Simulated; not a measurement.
{"material": "amorphous Sn₆₈Zr₁₈In₁₄ oxide", "family": "amorphous oxide semiconductors", "design": {"base": "Sn", "second": "Zr", "second_percent": 18, "third": "In", "third_percent": 14, "fourth": null, "fourth_percent": 0}, "nominal_atomic_percent": {"In": 4.78, "O": 65.87, "Sn": 23.21, "Zr": 6.14}, "method": "The learned potential PET-MAD-S 1.6 cooled 6 melts of about 100 atoms (starting temperature 3200 to 3800 K) at 71 to 83 K/ps, with its pressure corrected to DFT's, to 45% of their starting temperature, and then to 300 K in a few ps. r²SCAN+rVV10 then relaxed each glass's atoms and volume at 0 K. Springs kept the hot anions from pairing. So fast a quench leaves more disorder than a real glass has, and the composition may really crystallise or unmix. VASP then calculated the cells in r²SCAN+rVV10 at one k-point, without spin. A cell counts as relaxed if no force is over 0.15 eV/Å. A learned potential proposes how the ions follow a strain or a field, and directions in which it slides are pinned. That can leave one cell's modulus a fifth too high. The moduli are Voigt's averages, an upper bound. Neighbours are counted within 1.32 times the cation's usual distance to its three nearest anions, and their means are over the cations. The mean bond length averages each kind of bond's median. The formation energy is from the elements' crystals and molecules, whose runs had their own cutoff and k-meshes, with no correction. The electrons' responses are plain r²SCAN's. ε∞ is from our DFT code, by perturbation theory on a 3×3×3 mesh, with the cells as VASP had relaxed them. The ions' part of κ is VASP's, with Born charges from a finite field at one k-point. The spectrum is VASP's, of independent electrons on a 3×3×3 mesh, with the empty bands raised by HSE06's shift. Tauc's line is fitted where α is 30,000 to 200,000 per cm, and no gap is given where it ends well below the cells' lowest transitions. The index is at 633 nm, from our DFT code's ε∞, with that spectrum's dispersion.", "check_against_measurements": {"summary": "Against measurements on dense films and bulk glasses of oxides and oxynitrides, this method's mean error, and its root-mean-square error in a change, were: density 1% low and 5% (45 cases); Young's modulus 18% low and 21% (29 cases); index 1% high and 3% (34 cases); dielectric constant κ 3% low and 37% (76 cases); Tauc gap 13% low and 23% (31 cases, and 1 with no value). Over amorphous materials of all sorts, they were 1% high and 2% for 50 bond lengths, and 1% high and 13% for 53 coordination numbers. No formation energy or thermal conductivity was compared. Those cases had ε∞ from VASP's finite field at one k-point, so the index and κ with our DFT code's ε∞ haven't been compared with measurements.", "properties": {"density": {"bar": "met", "least_change_taken_as_resolved": "12%"}, "Young's modulus": {"bar": "missed, with an error in a change of 21% (23% among films), against a bar of 11% and 64% for predicting no change", "least_change_taken_as_resolved": "26%"}, "refractive index": {"bar": "missed, with an error in a change of 4.1% among films, against a bar of 3.5% and 19% for predicting no change", "least_change_taken_as_resolved": "7%"}, "dielectric constant κ": {"bar": "missed, with an error in a change of 37% (45% among films), against a bar of 15% and 90% for predicting no change", "least_change_taken_as_resolved": "57%"}, "mean bond length": {"bar": "missed, with an error in a change of 2.7% among films, against a bar of 2% and 22% for predicting no change", "least_change_taken_as_resolved": "4%"}, "mean coordination number": {"bar": "missed, with an error in a change of 13% (15% among films), against a bar of 10% and 69% for predicting no change", "least_change_taken_as_resolved": "17%"}}}, "density_g_per_cm3": {"mean": 6.39, "standard_error": 0.036, "cells": 6}, "youngs_modulus_gpa": {"mean": 132.248, "standard_error": 2.858, "cells": 6}, "refractive_index": {"mean": 2.131, "standard_error": 0.007, "cells": 4}, "static_dielectric_constant": {"mean": 16.228, "standard_error": 0.531, "cells": 4}, "tauc_gap_ev": {"mean": 2.864, "standard_error": 0.045, "cells": 4}, "mean_coordination": {"mean": 6.0, "standard_error": 0.02, "cells": 6}, "mean_bond_length_angstrom": {"mean": 2.092, "standard_error": 0.001, "cells": 6}, "formation_energy_ev_per_atom": {"mean": -2.099, "standard_error": 0.007, "cells": 6}, "reuss_lower_bound_on_youngs_modulus_gpa": 123.652, "neighbours": {"In": {"O": {"number": 5.857, "median_distance_angstrom": 2.161}}, "O": {"In": {"number": 0.416, "median_distance_angstrom": 2.161}, "Sn": {"number": 2.063, "median_distance_angstrom": 2.062}, "Zr": {"number": 0.627, "median_distance_angstrom": 2.145}}, "Sn": {"O": {"number": 5.849, "median_distance_angstrom": 2.062}}, "Zr": {"O": {"number": 6.676, "median_distance_angstrom": 2.145}}}, "spectrum": {"note": "Near and below the gap it includes the defect states that so fast a quench leaves.", "photon_energy_ev": [1.9, 2.4, 2.9, 3.4, 3.9, 4.4, 4.9, 5.4, 5.9], "epsilon_2": [0.0, 0.002, 0.037, 0.181, 0.492, 0.848, 1.188, 1.549, 1.928]}, "notes_on_the_results": {"remarks": ["HSE06's highest filled and lowest empty levels at Γ, which may be a defect's, lie 2.51, 2.42, 2.76, 2.99 eV apart in the cells. It puts the six levels on each side of the gap 1.12 eV further apart, on average, than r²SCAN does.", "Tauc's line is fitted to the cells' mean r²SCAN spectrum of independent electrons, raised by that much, where α is 30,000 to 200,000 cm⁻¹. α first reaches 10,000 cm⁻¹ at 3.35 eV and 100,000 cm⁻¹ at 4.65 eV.", "The cells' own indices are 2.131, 2.145, 2.135, 2.113, and those cells' mean density is 6.399 g/cm³."]}, "run_times": ["r²SCAN response to a field in our DFT code, 4 runs (97 to 102 atoms): 28 to 32 s each on one H100."]}